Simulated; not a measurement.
{"formula": "Hf4C2AsS", "space_group": "P-6m2", "property": "relaxed structure and formation energy", "method": {"name": "r²SCAN", "program": "dft", "known_error": "On compounds other than oxides and halides in our tests, it missed measured formation enthalpies by 0.06 eV per atom and volumes by 1.6% on average. Its competing phases and elements may have used any of our builds. Put on one zero, their energies agreed within 0.13 meV per atom in nine of ten, but about one magnetic run in fifty ended in another state."}, "notes": ["A learned potential took the relaxation's first steps, and DFT finished it. No distortion of lower symmetry was looked for, except any that an order of spins or orbitals brings, so the crystal may be unstable against one.", "The values with spin–orbit coupling rest on a further run, with no atom moved. All the others leave it out.", "The hull is built from a list of measured and predicted phases of these elements, in the same method. Most of those were relaxed by a learned potential and then loosely by DFT, which in a few left the potential's cell as it was.", "In our tests the cohesive energies of 22 transition metals missed by 0.4 eV per atom on average, and a compound carries its elements' errors in proportion.", "The states at the Fermi level are averaged over about 0.1 eV.", "A label such as Hf1 counts that element's sites, in the structure's order.", "Our list of phases has no other structure of this formula, so none was compared."], "values": {"formation_energy_eV_per_atom": -1.293, "energy_above_hull_meV_per_atom": 16, "cohesive_energy_eV_per_atom": 7.11, "band_gap_eV": 0.0, "states_at_fermi_level_per_eV_per_atom": 0.31, "unenhanced_sommerfeld_coefficient_mJ_per_K2_per_mol_of_atoms": 0.73, "density_g_per_cm3": 11.44, "volume_Å3_per_atom": 15.33, "magnetic_order": "none", "formation_energy_with_spin_orbit_eV_per_atom": -1.292, "band_gap_with_spin_orbit_eV": 0.0, "states_at_fermi_level_with_spin_orbit_per_eV_per_atom": 0.31, "dimensions_of_bonding": 3, "is_polar": false, "nearest_neighbours_Å": {"Hf–C": 2.3, "Hf–S": 2.67, "Hf–As": 2.72}, "neighbours": {"Hf1": "3 C at 2.30 Å, 3 S at 2.67 Å and 10 Hf (3 at 3.12, 6 at 3.41 and 1 at 3.61 Å) [HfC₃S₃ octahedron, angles 79 to 96°]", "Hf2": "3 C at 2.32 Å, 3 As at 2.72 Å and 10 Hf (3 at 3.12, 6 at 3.41 and 1 at 3.76 Å) [HfC₃As₃ octahedron, angles 77 to 94°]", "C": "6 Hf (3 at 2.30 and 3 at 2.32 Å)", "As": "6 Hf at 2.72 Å", "S": "6 Hf at 2.67 Å"}, "lowest_mixture_of_other_formulas": [{"formula": "Hf3C2S", "space_group": "P6_3/mmc", "share_of_atoms": 0.75, "formation_energy_eV_per_atom": -1.362, "structure_is_from": "OQMD"}, {"formula": "HfAs", "space_group": "P6_3/mmc", "share_of_atoms": 0.25, "formation_energy_eV_per_atom": -1.151, "structure_is_from": "the Materials Project"}], "energy_above_that_mixture_meV_per_atom": 16}, "structure": {"cell": {"a": 3.405, "c": 12.213}, "sites": [["Hf", "2g", 0, 0, 0.3523], ["Hf", "2h", "1/3", "2/3", 0.1539], ["C", "2i", "2/3", "1/3", 0.255], ["As", "1a", 0, 0, 0], ["S", "1d", "1/3", "2/3", 0.5]], "relaxed_in": "r²SCAN", "before_relaxation": {"source": "a calculated one from the Open Quantum Materials Database", "space_group": "P-6m2", "cell": {"a": 3.399, "c": 12.317}, "sites": [["Hf", "2g", 0, 0, 0.3533], ["Hf", "2h", "1/3", "2/3", 0.1558], ["C", "2i", "2/3", "1/3", 0.2556], ["As", "1a", 0, 0, 0], ["S", "1d", "1/3", "2/3", 0.5]]}}, "notes_on_the_results": {"notes": ["Through its 3 C and 3 S, Hf1 shares a face with 1 Hf, edges with 9 Hf, and corners with 9 Hf (Hf–C/S–Hf 137 to 179°). Through its 3 C and 3 As, Hf2 shares a face with 1 Hf, edges with 9 Hf, and corners with 9 Hf (Hf–C/As–Hf 138 to 179°).", "The formation energy is relative to hcp Hf, graphite, black As (not its usual form) and orthorhombic S₈.", "No lower state came from starting with parallel spins."]}, "run_times": {"relaxation_and_ground_state": ["The learned potential PET-MAD, first guess at the structure, which DFT may not use (8 atoms): 10 s on 4 vCPUs (Intel Xeon).", "r²SCAN single point, 5 runs (8 atoms): from 8 s (300 k-points, light settings) to 22 s (900 k-points) on 4 vCPUs (Intel Xeon), summing to 71 s.", "r²SCAN relaxation (8 atoms, 363 k-points, 5 steps): 18 s on 4 vCPUs (Intel Xeon).", "r²SCAN single point with band energies (8 atoms, 576 k-points, bands at 180 k-points): 42 s on 4 vCPUs (Intel Xeon).", "r²SCAN single point with density of states (8 atoms, 243 k-points, 1,944-point k-mesh for the density of states): 18 s on 4 vCPUs (Intel Xeon).", "r²SCAN+SOC single point with density of states (8 atoms, 243 k-points, 1,944-point k-mesh for the density of states): 24 s on 16 vCPUs (AMD EPYC).", "Together these used 17 vCPU-minutes."]}}